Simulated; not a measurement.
{"formula": "BaPtAs2", "space_group": "Cm", "property": "relaxed structure and formation energy", "method": {"name": "r²SCAN+rVV10", "program": "our DFT code"}, "notes": ["A learned potential took the relaxation's first steps, and DFT finished it. No distortion of lower symmetry was looked for, except any that an order of spins or orbitals brings, so the crystal may be unstable against one.", "The values with spin–orbit coupling rest on a further run, with no atom moved. All the others leave it out. In our tests on six compounds, our DFT code and VASP differed by 0.01 eV per atom on average in the coupling's effect on the formation energy.", "The hull is built from a list of measured and predicted phases of these elements, in the same method. Most of those were relaxed by a learned potential and then loosely by DFT, which in a few left the potential's cell as it was.", "In our tests the cohesive energies of 22 transition metals missed by 0.4 eV per atom on average, and a compound carries its elements' errors in proportion.", "The states at the Fermi level are averaged over about 0.1 eV.", "A label such as As1 counts that element's sites, in the structure's order.", "The formation energy is relative to bcc Ba, fcc Pt and grey As."], "values": {"formation_energy_eV_per_atom": -0.903, "energy_above_hull_meV_per_atom": 91, "cohesive_energy_eV_per_atom": 4.52, "band_gap_eV": 0.0, "states_at_fermi_level_per_eV_per_atom": 0.11, "unenhanced_sommerfeld_coefficient_mJ_per_K2_per_mol_of_atoms": 0.25, "density_g_per_cm3": 7.73, "volume_Å3_per_atom": 25.88, "magnetic_order": "none", "formation_energy_with_spin_orbit_eV_per_atom": -0.888, "band_gap_with_spin_orbit_eV": 0.0, "states_at_fermi_level_with_spin_orbit_per_eV_per_atom": 0.11, "dimensions_of_bonding": 3, "is_polar": true, "nearest_neighbours_Å": {"Pt–As": 2.48, "As–As": 2.49, "Ba–Pt": 3.16}, "neighbours": {"Ba": "4 Pt (1 at 3.16, 2 at 3.55 and 1 at 3.92 Å), 7 As at 3.20 to 3.73 Å and 2 Ba at 3.99 Å [2 more As at 4.22 Å]", "Pt": "4 As (2 at 2.48 and 2 at 2.53 Å) and 3 Ba (1 at 3.16 and 2 at 3.55 Å) [PtAs₄ square, angles 74 to 107°]", "As1": "2 Pt at 2.48 Å, 1 As at 2.49 Å and 3 Ba (2 at 3.20 and 1 at 3.46 Å)", "As2": "1 As at 2.49 Å, 2 Pt at 2.53 Å and 2 Ba at 3.24 and 3.31 Å"}, "shortest_distances_of_other_pairs_Å": {"Pt–Pt": 3.99}, "lowest_mixture_of_other_formulas": [{"formula": "BaPt4As6", "space_group": "C2/c", "share_of_atoms": 0.458, "formation_energy_eV_per_atom": -0.772, "structure_is_from": "the Materials Project"}, {"formula": "Ba3As4", "space_group": "Fdd2", "share_of_atoms": 0.292, "formation_energy_eV_per_atom": -1.213, "structure_is_by_analogy": true}, {"formula": "BaPtAs", "space_group": "P2_13", "share_of_atoms": 0.25, "formation_energy_eV_per_atom": -1.148, "structure_is_from": "the Materials Project"}], "energy_above_that_mixture_meV_per_atom": 91}, "structure": {"cell": {"a": 11.345, "b": 3.989, "c": 4.9, "beta": 110.98}, "sites": [["Ba", "2a", 0, 0, 0], ["Pt", "2a", 0.2381, 0, 0.5852], ["As", "2a", 0.6753, 0, 0.8018], ["As", "2a", 0.7944, 0, 0.3388]], "relaxed_in": "r²SCAN+rVV10", "before_relaxation": {"source": "a calculated one from the Alexandria database", "space_group": "Cm", "cell": {"a": 11.43, "b": 4.069, "c": 4.974, "beta": 109.58}, "sites": [["Ba", "2a", 0, 0, 0], ["Pt", "2a", 0.2375, 0, 0.5912], ["As", "2a", 0.6782, 0, 0.8117], ["As", "2a", 0.7923, 0, 0.3468]]}}, "notes_on_the_results": {"notes": ["Through its 7 As, Ba shares edges with 6 Ba and 4 Pt, and corners with 6 Ba and 6 Pt. Through its 4 As, Pt shares edges with 4 Ba and 2 Pt, and corners with 6 Ba.", "Another structure of this formula, one from the Materials Project in space group Cmcm, lies 78 meV per atom below the crystal. That structure has a formation energy of −0.981 eV per atom and 23.2 Å³ per atom, and is listed with 8 atoms in its primitive cell. On its own mesh of k-points, that structure's gap is zero in r²SCAN+rVV10. The Materials Project or the COD lists a sample in that space group.", "No moments survive from a start with parallel spins.", "It has no gap, as the valence and conduction bands overlap, by at least 0.24 eV.", "With spin–orbit coupling it has no gap, as the valence and conduction bands overlap by at least 0.30 eV. Without it there is none, as they overlap by at least 0.24 eV. The two overlaps come from different k-points, so a change in them needn't all be the coupling's."], "on_the_method": {"known_error": "On compounds with a large volume per atom in our tests, it missed measured formation enthalpies by 0.06 eV per atom and volumes by 1.7% on average. Its competing phases and elements may have used any of our builds. Put on one zero, their energies agreed within 0.13 meV per atom in nine of ten, but about one magnetic run in fifty ended in another state."}}, "run_times": {"relaxation_and_ground_state": ["The learned potential PET-MAD, first guess at the structure, which DFT may not use (4 atoms): 8 s on 4 vCPUs (AMD EPYC).", "Our DFT code, r²SCAN+rVV10 single point, 3 runs (4 atoms): from 16 s (100 k-points, spin-polarised) to 29 s (315 k-points, light settings) on 4 vCPUs (Intel Xeon), summing to 69 s.", "Our DFT code, r²SCAN+rVV10 relaxation (4 atoms, 160 k-points, 7 steps): 27 s on 4 vCPUs (Intel Xeon).", "Our DFT code, r²SCAN+rVV10 relaxation, 2 runs (4 atoms): 15 s (384 k-points, 5 steps) and 54 s (2,352 k-points, 6 steps) on 16 vCPUs (Intel Xeon).", "Our DFT code, r²SCAN+rVV10 single point with band energies, 2 runs (4 atoms, 420 k-points): 16 s (bands at 614 k-points) and 37 s (bands at 2,132 k-points) on 16 vCPUs (Intel Xeon).", "Our DFT code, r²SCAN+rVV10 single point with band energies (4 atoms, 420 k-points, bands at 34 k-points): 25 s on 4 vCPUs (Intel Xeon).", "Our DFT code, r²SCAN+rVV10 single point with density of states (4 atoms, 1,500 k-points): 43 s on 16 vCPUs (Intel Xeon).", "Our DFT code, r²SCAN+rVV10+SOC single point with density of states (4 atoms, 1,500 k-points): 2.0 min on 16 vCPUs (Intel Xeon).", "Our DFT code, r²SCAN+rVV10+SOC single point with band energies (4 atoms, 1,500 k-points, bands at 13 k-points): 81 s on 16 vCPUs (Intel Xeon).", "Together these used 1.8 vCPU-hours."]}}